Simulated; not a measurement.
{"formula": "Cu2AuSbS4", "space_group": "I-42m", "property": "Seebeck coefficient against doping and temperature", "of": {"carriers": "holes"}, "method": {"name": "Boltzmann equation at a constant relaxation time, on HSE06's bands with spin–orbit coupling", "program": "The DFT code and BoltzTraP2 26.3.1", "known_error": "In our tests on five undoped semimetals at 300 K, it had the wrong sign in two, and missed the measured coefficients by 8 to 79 μV/K, while it gave another, Fe₂VAl, a false gap of about 1 eV. In later tests with the DFT code on ScAs and WSi₂, whose bands overlap by over 1 eV, it had the right signs, and missed their small coefficients by up to 7 μV/K. In our tests on 16 doped crystals with gaps under 1 eV in r²SCAN, it missed 66 measured coefficients by 20 μV/K in the median, and nine in ten by under 70. Our tests had bands that were fitted to HSE06's levels at fewer k-points."}, "notes": ["The undoped values hang on the gap, and the coefficient above all on the assumption that electrons and holes have the same relaxation time. At 300 K they hold only for a perfect crystal, since a real one's defects can outnumber so few carriers.", "Each mass is that of one parabolic band with as many holes and the same conductivity or Seebeck coefficient. Those are of the holes alone, and count the undoped crystal's own among them.", "The values without an axis are for grains of all orientations side by side.", "While one sign of carrier conducts, the coefficient depends on how the relaxation time changes with energy, and not on its length. The second set of values has scattering in proportion to the density of states, which in doped crystals missed measurements by more, nearly always falling short, and sometimes had the wrong sign.", "Doping only moves the Fermi level in the static crystal's bands, which is crude at 10²¹ per cm³. Phonon drag and polarons are left out, and whether the crystal can be so doped or so heated isn't calculated.", "The remaining notes are on the crystal's structure and ground state.", "r²SCAN puts Cu's and Ag's filled d levels too high, so such a compound's gap is typically 0.6 to 1.1 eV too narrow, and can close."], "caution": "Some of these results are doubtful; see the notes after them.", "values": {"net_doping_per_cm3": [1e+18, 1e+19, 1e+20, 1e+21], "seebeck_coefficient_microvolt_per_K": {"300 K": [464, 283, 152, 57], "600 K": [59, 412, 252, 109], "900 K": [-71, 177, 310, 150]}, "seebeck_coefficient_with_scattering_by_density_of_states_microvolt_per_K": {"300 K": [323, 150, 57, 27], "600 K": [-295, -7, 128, 50], "900 K": [-174, -209, 47, 72]}, "seebeck_coefficient_by_axis_microvolt_per_K": {"a": {"300 K": [490, 303, 154, 59], "600 K": [76, 420, 256, 111], "900 K": [-69, 186, 313, 151]}, "c": {"300 K": [431, 255, 147, 55], "600 K": [31, 398, 246, 106], "900 K": [-74, 161, 303, 146]}}, "conductivity_over_relaxation_time_1e18_per_ohm_m_s": {"300 K": [0.049, 0.47, 4.1, 36], "600 K": [0.12, 0.41, 3.9, 35], "900 K": [0.71, 0.69, 3.6, 33]}, "conductivity_over_relaxation_time_by_axis_1e18_per_ohm_m_s": {"a": {"300 K": [0.041, 0.41, 3.9, 35], "600 K": [0.1, 0.39, 3.7, 34], "900 K": [0.67, 0.66, 3.5, 32]}, "c": {"300 K": [0.066, 0.59, 4.4, 38], "600 K": [0.14, 0.46, 4.1, 36], "900 K": [0.81, 0.76, 3.8, 33]}}, "undoped_seebeck_coefficient_microvolt_per_K": {"300 K": -368, "600 K": -174, "900 K": -96}, "undoped_seebeck_coefficient_with_scattering_by_density_of_states_microvolt_per_K": {"300 K": -532, "600 K": -255, "900 K": -168}, "undoped_seebeck_coefficient_by_axis_microvolt_per_K": {"a": {"300 K": -373, "600 K": -167, "900 K": -95}, "c": {"300 K": -362, "600 K": -184, "900 K": -97}}, "undoped_conductivity_over_relaxation_time_1e18_per_ohm_m_s": {"300 K": 0.0024, "600 K": 0.15, "900 K": 0.74}, "undoped_conductivity_over_relaxation_time_by_axis_1e18_per_ohm_m_s": {"a": {"300 K": 0.002, "600 K": 0.13, "900 K": 0.69}, "c": {"300 K": 0.0032, "600 K": 0.18, "900 K": 0.84}}, "undoped_carriers_of_each_sign_per_cm3": {"300 K": 7700000000000000.0, "600 K": 6.5e+17, "900 K": 5.1e+18}, "fermi_level_below_the_valence_band_top_eV": {"300 K": [-0.06, 0.0, 0.09, 0.25], "600 K": [-0.2, -0.09, 0.04, 0.24], "900 K": [-0.26, -0.2, -0.03, 0.21]}, "conductivity_mass_in_electron_masses": {"300 K": [0.57, 0.6, 0.69, 0.78], "600 K": [0.7, 0.7, 0.73, 0.81], "900 K": [0.77, 0.78, 0.79, 0.86]}, "seebeck_mass_in_electron_masses": {"300 K": [0.8, 0.89, 1.3, 1.9], "600 K": [1.4, 1.4, 1.6, 2.0], "900 K": [1.7, 1.7, 1.8, 2.0]}, "highest_power_factor_over_relaxation_time_1e10_W_per_m_K2_s": {"300 K": 13, "600 K": 41, "900 K": 73}, "doping_at_that_power_factor_per_cm3": {"300 K": 5e+20, "600 K": 1e+21, "900 K": 1e+21}, "seebeck_coefficient_at_that_power_factor_microvolt_per_K": {"300 K": 85, "600 K": 111, "900 K": 150}, "with_a_coefficient_of_at_least_100_microvolt_per_K": {"highest_power_factor_over_relaxation_time_1e10_W_per_m_K2_s": {"300 K": 13}, "doping_at_that_power_factor_per_cm3": {"300 K": 3e+20}, "seebeck_coefficient_at_that_power_factor_microvolt_per_K": {"300 K": 101}}, "gap_of_these_bands_eV": 0.31}, "structure": {"cell": {"a": 5.528, "c": 10.812}, "sites": [["Cu", "4d", 0, 0.5, 0.25], ["Au", "2a", 0, 0, 0], ["Sb", "2b", 0, 0, 0.5], ["S", "8i", 0.2449, 0.2449, 0.3613]], "relaxed_in": "r²SCAN", "starting_structure": "a calculated one from the Alexandria database"}, "ground_state": {"method": "r²SCAN", "program": "dft", "energy_above_hull_meV_per_atom": 99, "magnetic_order": "none"}, "notes_on_the_results": {"notes": ["HSE06's levels were calculated at every k-point. A rough fit to them, from r²SCAN's bands, served only to choose the first of those k-points.", "The bands have a gap of 0.31 eV, against an overlap of 0.06 eV in r²SCAN with spin–orbit coupling. HSE06 was made self-consistent on a thin k-mesh, which can widen a narrow gap by about 0.05 eV.", "Within 0.3 eV of their top, the valence bands have maxima at Γ (one valley), at Γ (one valley, 0.11 eV lower) and at Γ (one valley, 0.15 eV lower).", "The sums count the calculated bands' states within 1.2 eV of the band edges, with BoltzTraP2's limit on the Fermi function's argument (fd._FD_XMAX) set to 60. For the second set, our script finds the mean squared velocity at each energy in bins of 0.005 meV, on up to eight randomly shifted k-meshes.", "BoltzTraP2 interpolated the bands from 203 k-points that symmetry leaves distinct, and misses further points near the edges by about 2 meV. As a check, the sums were repeated with those further points in the interpolation, with other random shifts. That changes the given tables of Seebeck coefficients and conductivities by 3% or less, with a coefficient's size taken as at least 86 μV/K and at most 500.", "If the real crystal has a gap, even HSE06 may leave it too narrow or closed, since the structure was relaxed without one, which can move the bonds that set it.", "The undoped crystal's own electrons and holes change the coefficient by 10 μV/K or more up to 10¹⁹ per cm³ at 600 K and up to 10¹⁹ at 900 K, and the second set's often at heavier doping and lower temperature too. Those values, of which some even have their sign reversed, hang on the gap, and on giving electrons and holes the same relaxation time.", "The highest power factor is sought among the dopings of 10¹⁷ to 10²¹ per cm³ that give the coefficient the carriers' own sign, and leave the Fermi level within 0.5 eV of the gap. At 900 K it is still rising at one of those limits. At 300 K its coefficient is under 100 μV/K in size, so the carriers' own conduction of heat would leave a poor thermoelectric."]}, "run_times": {"this_property": ["r²SCAN+SOC single point with band energies, 8 runs (8 atoms, 392 k-points): from 19 s (bands at 18 k-points) to 46 s (bands at 30 k-points) on 16 vCPUs (Intel Xeon), summing to 4.6 min.", "Gaussian-process model of a hybrid's correction to the bands, 5 runs: 1 to 3 s each on 4 vCPUs (AMD EPYC), summing to 11 s.", "HSE06+SOC single point with band energies, 4 runs (8 atoms, 3×3×3 k-mesh, light settings): from 94 s to 2.6 min (both of those: bands at 15 k-points) on 16 vCPUs (Intel Xeon), summing to 8.0 min.", "HSE06+SOC single point with band energies, 3 runs (8 atoms, 3×3×3 k-mesh, light settings): from 2.6 min (bands at 3 k-points) to 16 min (bands at 121 k-points) on 16 vCPUs (Intel Xeon), summing to 34 min.", "BoltzTraP2, band interpolation and Boltzmann transport, 2 runs (8 atoms, 10 bands): 31 s (203 irreducible k-points) and 31 s (235 irreducible k-points) on 4 vCPUs (AMD EPYC).", "BoltzTraP2, band interpolation and search for valleys (8 atoms, 10 bands, 203 irreducible k-points): 15 s on 4 vCPUs (AMD EPYC).", "Together these used 12 vCPU-hours."]}}